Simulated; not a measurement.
{"fragment": "NH3", "formula": "H3N", "face": "δ-Ni₂Si(100)", "about": "Part of a network of reactions for the thermal atomic layer deposition of Ni2Si on itself. The slab was cut from the crystal at rev-vdW-DF2's lattice (a = 5.016, b = 3.715, c = 7.040 Å), and is 6.9 Å thick, with its lowest 44% of atoms held and Ni outermost. In rev-vdW-DF2 it had the lowest surface energy, by only 1 to 3%, of 57 endings of 9 low-index faces that aren't polar, each in its smallest cell, at chemical potentials midway between those of the film's equilibria with its two neighbouring solids. In rev-vdW-DF2's tests of this slab with Cl, CO and an adatom, a finer k-mesh than the energies' moved an energy of adsorption by up to 0.007 eV (0.5%), a wider cell (where the site was the same) by 0.009 eV (0.7%), and more held layers by 0.07 eV (5.0%), where the percentages are of those energies' mean size. The film is taken to be this form of the crystal, though it may grow in another, or be amorphous.", "method": "Plane-wave PAW DFT. rev-vdW-DF2 made the structures and vibrations, from starts that learned potentials proposed, and r²SCAN+rVV10, optB88-vdW and RPBE are single points on those structures. optB88-vdW is close kin to rev-vdW-DF2, so their agreement shows little, and RPBE has no dispersion, so it binds large fragments too weakly. A star marks what is adsorbed. Each fragment is alone in its cell on a clean face, where a film that grows is crowded and rough. Energies are electronic, with no zero-point energy unless they say so. The slab is Ni48Si24, with its lowest 32 atoms held, in a cell of 1.05 nm² by 22.5 Å, with a dipole correction. Its k-mesh is 2×2 shifted for structures and 3×3 for energies, which are extrapolated from a Gaussian smearing of 0.2 eV. Each energy had a search for lower electronic states. rev-vdW-DF2's also tested for a magnet, and the other methods have spin only where it found one. Free molecules and solids were relaxed in rev-vdW-DF2 too, in cells and meshes of their own, and each method has one cutoff for them and the slab. Atoms count as bonded within 1.22 times the sum of their covalent radii plus 0.1 Å, and hollows of different stacking aren't told apart. Wavenumbers are with the slab held still, so by the reduced mass the stretch of a bond to one of its atoms is too low, by up to about half where that atom is much the lighter.", "search": "The learned potential PET-MAD relaxed 32 starts, which were made by docking it at random sites. It then tried 16 changes to the lowest. Another learned potential relaxed 96 more starts. DFT relaxed 1 of the proposed structures.", "known_errors": ["Against 9 binding energies of H, O and small molecules on Ru, Rh and Ir, derived from measurements, the mean absolute error was 0.33 eV (29% of the mean size) in rev-vdW-DF2, 0.49 (43%) in r²SCAN+rVV10, 0.33 (29%) in optB88-vdW and 0.29 (25%) in RPBE. In rev-vdW-DF2, all of them were too strong. RPBE's error is mostly that of NH₃ and two alkanes, which it binds too weakly or not at all. In rev-vdW-DF2, 7 differences between them of over 0.2 eV (0.61 on average) were 25% off, and 100% had the right sign. So rev-vdW-DF2 missed our pass mark (0.2 eV and 25%, with differences under 50% off and 85% right in sign). Trends between faces are barely tested. No measured case had a halogen, a precursor or a large ligand, or was on Mo or a compound.", "A random 75 early fragments were searched again, about three times as hard and from another seed. In rev-vdW-DF2 that found a state over 0.1 eV lower (3% of a mean formation energy) in 6 of them, by at most 0.8 eV. The larger ones among them had had about 50 to 65 starts on PET-MAD, where later ones have 112."], "adsorption_energy_eV": {"reaction": "NH3(g) → NH3*", "rev-vdW-DF2": -1.23, "r²SCAN+rVV10": -1.37, "optB88-vdW": -1.22, "RPBE": -0.83, "range": "0.54 eV, 46% of their mean size (0.15 eV without RPBE)", "signs": "agree"}, "desorption": {"about": "Whole, by detailed balance with an ideal gas, assuming that every collision sticks with no barrier, on 15 sites a nm². It may react sooner. The adsorbate's atoms vibrate harmonically on a rigid slab, with imaginary modes and those under 50 cm⁻¹ raised to that, which understates the entropy of what is loosely bound.", "°C": [200, 300, 400], "rev-vdW-DF2_zero_point_change_on_adsorbing_eV": 0.11, "free_energy_of_adsorption_at_10_Pa_eV": {"rev-vdW-DF2": [-0.11, 0.1, 0.32], "r²SCAN+rVV10": [-0.25, -0.04, 0.17], "optB88-vdW": [-0.1, 0.12, 0.33], "RPBE": [0.29, 0.51, 0.72]}, "log10_rate_constant_per_s": {"rev-vdW-DF2": [3.1, 5.2, 6.6], "r²SCAN+rVV10": [1.6, 3.9, 5.5], "optB88-vdW": [3.3, 5.3, 6.7], "RPBE": [7.4, 8.7, 9.6], "range": [5.8, 4.8, 4.1], "range_without_RPBE": [1.7, 1.4, 1.2]}}, "in_rev-vdW-DF2": {"bonded": "N to 1 Ni", "bonds_to_the_slab_Å": {"N1–Ni(s)": [2.0]}, "own_bonds_Å": {"N1–H2": 1.02, "N1–H3": 1.02, "N1–H4": 1.02}, "bader_charge_e": 0.14, "bader_charges_e": {"N1": -1.0, "H2": 0.38, "H3": 0.38, "H4": 0.38}, "work_function_eV": {"clean": 4.95, "with_it": 3.91}, "d_band_centre_of_the_bonded_atoms_when_clean_eV": -1.33, "largest_move_of_a_slab_atom_Å": 0.09, "wavenumbers_cm-1": "65 87 91 355 581 586 1158 1600 1603 3347 3455 3456", "structure_Å": "N1 0.00 0.00 2.09; H2 0.66 0.67 2.50; H3 -0.94 0.23 2.44; H4 0.24 -0.93 2.44; Ni(s) 0.06 0.05 0.09"}, "run_times": ["a search for a fragment's poses with the learned potential PET-MAD (76 atoms): 81 s on 16 vCPUs (AMD EPYC).", "relaxations with a learned potential, and not DFT (76 atoms): 6 s on one shared H100.", "rev-vdW-DF2 relaxation of a slab, 2 runs (72 to 76 atoms): 23 to 46 s each on 16 vCPUs (AMD EPYC).", "rev-vdW-DF2 single point on a slab, with a search for lower electronic states, 3 runs (72 to 76 atoms): 21 to 496 s each on 16 vCPUs (AMD EPYC, Intel Xeon).", "r²SCAN+rVV10 single point on a slab, with a search for lower electronic states, 2 runs (72 to 76 atoms): 89 to 152 s each on 16 vCPUs (AMD EPYC).", "optB88-vdW single point on a slab, with a search for lower electronic states, 2 runs (72 to 76 atoms): 32 to 42 s each on 16 vCPUs (AMD EPYC).", "RPBE single point on a slab, with a search for lower electronic states, 2 runs (72 to 76 atoms): 26 to 69 s each on 16 vCPUs (AMD EPYC, Intel Xeon).", "rev-vdW-DF2 force constants of an adsorbate by finite differences in the DFT code (76 atoms): 624 s on 16 vCPUs (Intel Xeon)."]}